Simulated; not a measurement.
{"formula": "TaMn2B4", "space_group": "Immm", "property": "magnetic ground state among collinear orders", "method": {"name": "r²SCAN", "program": "dft", "known_error": "On metals of V to Ni other than oxides and halides in our tests, it told rightly whether a magnet has a net moment or is an antiferromagnet in 82 of 96, made strong magnets' net moments 14% too large on average, and gave moments to 13 of 22 that have no magnetic order."}, "notes": ["The moments are spins alone, and a site's is that within a sphere whose radius is about 0.4 of its atom's shortest bond.", "A label such as B2 counts that element's sites, in the structure's order.", "The values with spin–orbit coupling rest on a further run, with no atom moved and the spins started along c. All the others leave it out.", "Moments that are too large can reverse the polarisation's sign, as they do in iron.", "In our tests r²SCAN made most magnetic metals' net moments too large, a few by over half. A weak moment can be several times too large, and even a large one may not be real."], "caution": "Some of these results are doubtful; see the notes after them.", "structure": {"cell": {"a": 3.022, "b": 3.158, "c": 12.926}, "sites": [["Ta", "2a", 0, 0, 0], ["Mn", "4j", 0.5, 0, 0.1877], ["B", "4i", 0, 0, 0.4289], ["B", "4j", 0.5, 0, 0.3549]], "relaxed_in": "r²SCAN", "starting_structure": "a calculated one from the Materials Project"}, "values": {"magnetic_order": "ferromagnetic", "kind_of_order_is_decided_in_this_method": true, "net_moment_μB_per_formula_unit": 4.64, "magnetisation_T": 0.88, "site_moments_μB": {"Mn": 2.35, "B2": -0.08}, "spin_polarisation_at_fermi_level_percent": -20, "with_spin_orbit": {"sizes_of_spin_moments_μB": {"Mn": 2.34}, "net_spin_moment_μB_per_formula_unit": 4.63}, "without_it_on_the_same_k_points": {"sizes_of_spin_moments_μB": {"Mn": 2.34}, "net_spin_moment_μB_per_formula_unit": 4.63}, "list_of_orders": [{"order": "parallel spins", "energy_meV_per_magnetic_atom": 0}, {"order": "spins opposed in none of the Mn–Mn pairs at 2.72 Å, none at 3.16 Å and all at 4.85 Å", "energy_meV_per_magnetic_atom": 62}, {"order": "spins opposed in 1/4 of the Mn–Mn pairs at 2.72 Å, none at 3.16 Å and half at 4.85 Å", "energy_meV_per_magnetic_atom": 103}, {"order": "spins opposed in half of the Mn–Mn pairs at 2.72 Å, none at 3.16 Å and all at 4.85 Å", "energy_meV_per_magnetic_atom": 150}, {"order": "spins opposed in all of the Mn–Mn pairs at 2.72 Å, none at 3.16 Å and none at 4.85 Å", "energy_meV_per_magnetic_atom": 172}]}, "ground_state": {"method": "r²SCAN", "program": "dft", "energy_above_hull_meV_per_atom": 0}, "notes_on_the_results": {"notes": ["By their coarse meshes of k-points, the list's energies can be several meV off.", "The polarisation is averaged over about 0.1 eV, and is negative since it favours the minority spin.", "This is the lowest state found from 17 collinear starts. The list's distances and energies, per Mn, are from rougher runs with fewer k-points, on the structure relaxed from parallel spins. With the two compared states relaxed and with the full k-points, the best other state lies 61 meV per Mn higher. The list leaves out further states, from +168 up."]}}